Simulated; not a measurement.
{"formula": "K2AgPa2Se6", "space_group": "C2/c", "property": "band gap", "method": {"name": "HSE06, without phonons or spin–orbit coupling", "program": "dft", "known_error": "We have no test on such magnets, and in our tests on four magnetic dioxides of actinides HSE06 missed the measured gap by 0.3 eV on average."}, "notes": ["HSE06's band edges were sought on its k-mesh, at points where the ground state's bands lie at or near their edges, and where its own levels pointed to a narrower gap. So a place that symmetry doesn't fix is usually taken from those bands, and is only rough.", "HSE06 with spin–orbit coupling isn't set up here for magnets.", "Spin–orbit coupling, which is left out, splits a partly filled f shell, and may change this gap markedly.", "Coordinates of k are in the reciprocal axes of the conventional cell.", "The remaining notes are on the crystal's structure and ground state.", "Few compounds of Pa have been made, so a missing competing phase is likelier than usual.", "A partly filled 5f shell has several states in r²SCAN, and a calculation can end in one that is up to 0.1 eV per atom above the lowest, with another gap and another ranking of the magnetic orders. An order of the 5f electrons can distort a crystal far more here than it really does: in our tests it strained a cubic one by 3.5%.", "r²SCAN+rVV10 can give a metal moments that are too large, or that the real one lacks, and can choose the wrong order."], "caution": "Some of these results are doubtful; see the notes after them.", "structure": {"cell": {"a": 15.575, "b": 12.949, "c": 7.011, "beta": 100.1}, "sites": [["K", "8f", 0.2482, 0.1005, 0.4949], ["Ag", "4e", 0, 0.3059, 0.25], ["Pa", "4e", 0, 0.5873, 0.25], ["Pa", "4e", 0, 0.9138, 0.25], ["Se", "8f", 0.0942, 0.2478, 0.6117], ["Se", "8f", 0.1035, 0.0627, 0.1094], ["Se", "8f", 0.1099, 0.4376, 0.1119]], "relaxed_in": "r²SCAN+rVV10", "starting_structure": "a calculated one from the Alexandria database"}, "values": {"band_gap_eV": 1.11, "gap_type": "direct", "valence_top_at": "near k = (0.32, 0.42, 0.2)", "conduction_bottom_at": "near k = (0.32, 0.42, 0.2)", "least_direct_gap_eV": 1.11, "band_gap_with_spin_orbit_eV": null, "sizes_of_the_largest_moments_within_atomic_spheres_μB": {"Pa": 0.92}}, "ground_state": {"method": "r²SCAN+rVV10", "program": "dft", "energy_above_hull_meV_per_atom": 43, "band_gap_eV": 0.0, "band_gap_with_spin_orbit_eV": 0.0, "magnetic_order": "ferromagnetic", "kind_of_order_is_decided_in_this_method": false}, "notes_on_the_results": {"notes": ["Both edges belong to the majority spin.", "The valence bands are as high at a point near k = (0, 0.33, 0.33), to within 0.01 eV.", "The conduction bands are as low at a point near k = (0, 0.67, 0.17), to within 0.01 eV.", "HSE06's state is the lower of two that were found with the d or f orbitals filled differently, by 17 meV per atom.", "The structure was relaxed as a metal's, since r²SCAN+rVV10 leaves it no gap.", "The remaining notes are on the crystal's structure and ground state.", "The crystal's relaxation began in space group C2/m with 11 atoms in the primitive cell, and didn't keep that symmetry.", "The ground state's moments on protactinium are the spins alone, without the orbital moments that spin–orbit coupling brings. The real moments on protactinium, and their order, may be quite different, or they may vanish.", "The magnetic order is undecided, since no other order was obtained on this structure.", "The ground state's Fermi level lies about 0.2 eV above a gap of about 1.2 eV, with 2 electrons between them for every 22 atoms. r²SCAN puts the filled 5f levels of protactinium too high and the empty ones too low, which can close a gap, and then makes its magnetic order unreliable."]}, "run_times": {"this_property": ["HSE06 single point with band energies, 4 runs (22 atoms, 16 k-points, spin-polarised): from 25 min to 31 min (both of those: bands at 12 k-points) on 32 vCPUs (Intel Xeon), summing to 1.8 h.", "PBEsol+U single point, 2 runs (22 atoms, 4 k-points, spin-polarised): 60 s to 2.3 min each on 4 vCPUs (Intel Xeon).", "PBEsol+U single point (22 atoms, 4 k-points, spin-polarised): 2.9 min on 16 vCPUs (Intel Xeon).", "PBEsol+U search for the lowest filling of the orbitals (22 atoms, 4 k-points, spin-polarised, light settings): 3.5 min on 4 vCPUs (Intel Xeon).", "Together these used 60 vCPU-hours."]}}